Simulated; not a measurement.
{"film": "amorphous In–Ga–Zn oxide (In:Ga:Zn = 10:1:1)", "defect": "one added H", "method": "Plane-wave PAW DFT in VASP 6.6.1, with the potentials In_d, Ga_d_GW, Zn, O and H, at 450 eV, in a periodic amorphous cell of about 72 metal atoms, made self-consistent at the one k-point (¼, ¼, ¼). Each run begins with a rough one in PBEsol, which in a charged cell gives a BRMIX warning, as it starts from neutral atoms. Every run is a single point at a structure that r²SCAN relaxed in our DFT code, in a cell that a learned potential had quenched. A defect's structure is a minimum from a search about one site. It needn't be the lowest there, nor its charge the stable one. The cell has one defect for about 100 O, and a uniform background cancels any charge. Its O are matched to the perfect film's by the least movement, which also names any vacant site, and a distance from the defect is from the nearest of that site and its H. r²SCAN and LAK are meta-GGAs, and HSE06 is a screened hybrid. A shift is a core electron's binding energy, as XPS sees it, less its element's mean in the perfect cell. An initial-state shift has no hole, and is that of the depth of r²SCAN's 1s level, for the metals too. A shift with the hole comes from the cost in total energy of taking an electron from one atom's O 1s, In 3d, Ga 2p or Zn 2p shell and out of the cell, while the valence electrons relax, without spin, and the atoms and the other core electrons are held. That cost less the 1s level's depth is set against its mean over eight O, or two atoms of that metal, drawn at random from the perfect cell, and the difference is added to the initial-state shift. A defect's cell is aligned with the perfect one on the levels of the half of the atoms that lie furthest from the defect. The atoms described are any hydroxyl's O, the nearest metal to any H on metal and, where electrons are trapped, the nearby metal or pair of metals whose spheres gain most s electrons in r²SCAN. Beside an H, those must also match the metals that hold the electrons in our DFT code. If that leaves no O or no metal, the most changed one is added, which is that within 4 Å whose 1s level the defect moves most, up or down. In, Ga and Zn count as bonded to O within 2.65, 2.35 and 2.5 Å, and to H within 2.45, 2.2 and 2.25, and H to O within 1.3.", "film's_making": "The film is modelled by 7 cubic, periodic and stoichiometric cells of 177 atoms, with no surface and no hydrogen of their own. A learned potential cooled each from a melt, at 30 K/ps from 1,900 to 700 K, at no pressure. Most compositions were cooled more slowly, but those like this one then tend to crystallise. 1 more of this film's cells was dropped for beginning to crystallise. r²SCAN relaxed the cells to zero pressure, though a cube keeps a shear stress of about 1 GPa, and aged them: it put a vacancy (neutral, and +2) or a proton at each O, or a hydride beside each metal atom, relaxed, undid that and relaxed again, and kept any form that was over 0.04 eV lower with no O–O or metal–metal bond. A wider search can still find lower ones. A sputtered or ALD film isn't made so, and its structure may differ.", "known_errors": "An initial-state shift can have the wrong sign beside a defect: in our first 450 or so defects, r²SCAN's hole added 0.4 to 1.0 eV at a hydroxyl, and took 0.3 to 1.0 eV from a metal with trapped electrons, 0.2 ± 0.1 from a hydride's metal and 0.1 ± 0.2 from an O beside a vacancy. Beside a charged defect that was alone, with no free carriers, the shifts would be roughly 0.2 eV higher for each positive charge and lower for each negative one, which can be 100% of them, and that isn't added. The few drawn atoms leave the zero of the shifts with a hole unsure by about 0.04 eV, or 8% of a shift of 0.5 eV. In five defects' cells, a cutoff of 600 eV or four k-points moved r²SCAN's shifts by at most 0.01 eV, or 2% of their mean size. Between gases, such shifts were within about 5% of those of PySCF with all electrons, though each metal had only two or three gases. No larger cell was tried, and no second code has repeated a film.", "lab_check": "Against hydroxyls' measured O 1s shifts in eight crystalline hydroxides and oxyhydroxides, r²SCAN's were 14% (0.16 eV) off on average, mostly too small, which passes our bar of 25%. LAK's and HSE06's were 12% off. In amorphous InGaZnO₄, ZnGa₂O₄ and ZnAl₂O₄, seven separations of O 1s from a metal's line, less the same in that metal's own oxide, were 92% (0.23 eV) off in r²SCAN, which misses that bar, though the sources themselves scatter by 0.1 to 0.3 eV. The shifts of metal–metal bonds in GaSe and InSe had the right sign and were 33% too small, but are too few for a test. No shift at a vacancy or a hydride was checked.", "series": "XPS shifts: added H atoms in amorphous In–Ga–Zn oxide (In:Ga:Zn = 10:1:1)", "cell": {"name": "cell 7, site 121", "atoms_with_no_defect": "In60 Ga6 Zn6 O105", "side_Å": 13.43, "film's_density_g/cm³": 6.57}, "charge": "+1", "hydrogen_is": "a hydroxyl", "atoms_within_4_Å_of_the_defect_or_described_below,_by_their_numbers_in_this_cell,_xyz_in_Å": "H 177: 0.00 0.00 0.00; O 84: 0.63 -0.16 0.75; O 87: -1.40 0.37 -1.06; Zn 68: -0.26 -1.37 2.04; In 24: 1.86 1.59 -1.36; In 51: -2.83 0.38 0.46; In 2: -0.60 -0.62 -2.82; O 78: 1.53 2.48 0.49; In 41: 2.56 -1.30 0.88; O 82: 1.34 0.10 -2.71; In 5: 1.33 1.41 2.32; O 75: -2.25 -1.13 1.90; O 123: -0.45 -3.08 1.00; O 131: 1.90 -2.53 -0.89; O 121: 3.34 -0.12 -0.79; O 130: 0.13 0.13 3.49; O 105: -1.13 -2.50 -2.19; O 77: 0.06 2.98 -1.90; In 16: -1.93 2.16 -2.21; O 125: 3.11 0.35 2.06; In 31: 0.06 -3.73 -1.02; O 164: 1.47 -2.32 2.73; O 116: -3.11 2.40 -0.34", "atoms": [{"line": "O 1s of atom 84", "is": "a hydroxyl's O", "neighbours_(and_how_many_O_each_metal_has)": "Zn at 1.99 Å (5 O), In at 2.25 Å (6 O), In at 2.33 Å (5 O); H at 0.988 Å", "from_the_defect_Å": 0.99, "in_the_perfect_film": "Zn at 1.91 Å (4 O), In at 2.13 Å (6 O), In at 2.21 Å (5 O), In at 2.50 Å (6 O)", "moved_from_there_Å": 0.28, "initial-state_shift_in_r²SCAN_eV": 0.74, "of_which_the_change_from_the_perfect_film_eV": 1.15, "shift_with_the_hole_eV": {"r²SCAN": 1.44, "LAK": 1.56, "HSE06": 1.44}}, {"line": "In 3d of atom 41", "is": "the most changed metal within 4 Å", "neighbours": "O at 2.09, 2.11, 2.19, 2.25, 2.26 and 2.37 Å; nearest metal Zn at 3.05 Å", "from_the_defect_Å": 3.0, "in_the_perfect_film": "O at 2.08, 2.12, 2.13, 2.18, 2.30 and 2.44 Å; nearest metal Zn at 3.00 Å", "moved_from_there_Å": 0.08, "initial-state_shift_in_r²SCAN_eV": -0.1, "of_which_the_change_from_the_perfect_film_eV": 0.33, "shift_with_the_hole_eV": {"r²SCAN": -0.04, "LAK": -0.04, "HSE06": -0.06}}], "other_atoms_within_4_Å": {"columns": "the atom (and its neighbours), its distance from the defect in Å, its initial-state shift in r²SCAN, and the change in that from the perfect film, in eV", "rows": ["O 87 (In3) 1.79 0.22 0.39", "Zn 68 (5 O, was 4 O) 2.48 -0.06 -0.09", "In 24 (5 O, was 6 O) 2.80 0.12 0.17", "In 51 (5 O) 2.89 0.96 0.14", "In 2 (5 O) 2.95 -0.14 0.16", "O 78 (In4) 2.96 0.30 0.20", "O 82 (In3) 3.02 0.01 0.12", "In 5 (5 O) 3.03 -0.07 0.26", "O 75 (In2GaZn) 3.15 0.95 -0.04", "O 123 (In3Zn) 3.27 0.15 -0.11", "O 131 (In4) 3.29 -0.10 0.14", "O 121 (In4) 3.43 -0.05 0.16", "O 130 (In3Zn) 3.49 0.25 -0.03", "O 105 (In3) 3.51 -0.20 0.03", "O 77 (In4) 3.53 0.14 0.19", "In 16 (6 O) 3.64 -0.01 0.21", "O 125 (In3) 3.74 -0.43 0.23", "In 31 (6 O) 3.86 -0.25 0.04", "O 164 (In3Zn, was In4) 3.87 0.07 0.09", "O 116 (In3Ga) 3.94 0.61 0.08"]}, "initial-state_shifts_in_r²SCAN_of_the_cell's_104_O_other_than_a_hydroxyl's": {"mean_change_from_the_perfect_film_of_the_13_within_4_Å_eV": 0.11, "greatest_eV": {"here": 0.95, "at_the_same_sites_in_the_perfect_film": 0.99}, "number_over_+0.8_eV": {"here": 2, "at_the_same_sites_in_the_perfect_film": 1}}, "rough_addition_to_the_shifts_beside_the_defect_if_it_were_alone,_with_no_background_or_free_carriers,_as_a_point_charge_in_the_film's_calculated_static_permittivity_eV": 0.17, "mean_seconds_for_one_hole_on_16_vCPUs,_with_the_last_two_starting_from_r²SCAN's_orbitals": {"the start in PBEsol": 278, "r²SCAN": 457, "LAK": 706, "HSE06": 2797}, "run_times": ["r²SCAN ground state, with core levels and field gradients, in VASP, 2 runs (177 to 178 atoms): 959 to 1,153 s each on 16 vCPUs (AMD EPYC).", "single points with a core hole in r²SCAN, then LAK, then HSE06, in VASP, 2 runs (178 atoms): 3,380 to 5,100 s each on 16 vCPUs (AMD EPYC).", "LAK ground state, with core levels and field gradients, in VASP (178 atoms): 832 s on 16 vCPUs (AMD EPYC).", "HSE06 ground state, with core levels and field gradients, in VASP (178 atoms): 2,276 s on 16 vCPUs (AMD EPYC)."]}